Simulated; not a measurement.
{"property": "core-level binding energies and their shifts (XPS)", "surface": "Si(100)-(2×1), with one OH and one H on each dimer, and every OH on the same side of the row", "species": "Hf(NEtMe)4 (tetrakis(ethylmethylamido)hafnium), after a reaction on the surface. It has become C12H33HfN4 (with H from the slab, bonded to the surface's O). Within the slab 1 O–H bond opened.", "structure_from": "r²SCAN+rVV10 in our DFT code relaxed it, after a search with a learned potential. That search was for the whole adsorbate and met this product on the way, so other products may lie lower, and the barrier to it wasn't calculated. In that functional it lies at -2.50 eV from the clean slab and the free adsorbate.", "series": ["Core levels of the products of the adsorption of compounds of Hf on Si(100)-(2×1), with one OH and one H on each dimer, and every OH on the same side of the row, changing the ligands", "Core levels of the products of the adsorption of Hf(NEtMe)4 on the hydroxylated (100) faces of Si and Ge, changing the share of Ge", "Core levels of the products of the adsorption of Hf(NEtMe)4 on Si(100), changing how the surface is ended"], "slab": "The slab was cut from the bulk crystal, with 7 atomic layers and an H-capped back. The lowest 2 layers and their H are held. The best arrangements from annealing with the learned potential PET-MAD-S were at most 0.01 eV lower in DFT. Its pattern was then repeated in a wider cell. Here its cell has 112 Si, 80 H, 8 O, Hf, 12 C and 4 N in all, on 2.36 nm², which makes 0.42 of the added species per nm². The clean face is metastable, as a rearranged form of a slab of 84 atoms lies about 0.8 eV lower in r²SCAN+rVV10.", "definition": "A binding energy is the energy that takes one electron out of that atom's core shell, with the other electrons relaxed and the nuclei held, as in the main line of an X-ray photoelectron spectrum (XPS). It counts from the clean face's vacuum level, with the substrate's own lines held where they are on the clean face, as spectra are aligned in practice. A measured spectrum counts from the sample's Fermi level, and so lies several eV lower, so it's the distances between the lines here, the substrate's included, that compare with one. A shift is this line less the other, so that a positive one is a higher binding energy. Its initial-state part is the change in the depth of the shell's Kohn–Sham level without a hole, and its final-state part is the rest, which is negative where the hole is better screened. Satellites, multiplets and vibrations are left out.", "method": "Plane-wave PAW DFT in VASP 6.6.1, in r²SCAN, HSE06 and PBEsol, all on that one structure, with a cutoff of 450 eV, real-space projectors, Gaussian smearing of 0.05 eV, a shifted 2×2 mesh, and the Coulomb kernel cut off across the vacuum. The PAW files are Si_GW, H, O, Hf_sv_GW, C and N_GW. Each energy is the difference of two self-consistent total energies, with and without the hole (ΔSCF). The hole is spherical and has no spin, and the rest of the core is frozen. The runs have no spin. The electron leaves the slab. Our own classical correction turns the thin slab, with a hole in every cell, into a thick solid with one hole. It treats the hole as a charge in a layered dielectric (after Komsa and Pasquarello, Phys. Rev. Lett. 110, 095505, 2013), whose permittivity is the slab's own answer to a field in r²SCAN. With a hole the bands' fillings are held, with few or no empty bands, so VASP's warnings of too few bands and of their order are expected. The energy is minimised until a step gains under 3 meV, or for at most 16 steps (twice, if those still gain over 30), in PBEsol from the ground state's orbitals, and then in each other functional from the last one's. That aims at the state which grows out of the ground state, though where the hole pulls an empty level down, electrons can drift into it. HSE06 took one point of that mesh, plus r²SCAN's change from there to the whole mesh. Charges are Bader's, from critic2, and count the hole's own. They're only a rough guide to a shift, since a hole makes its atom's basin swell, and the border between two atoms of one element moves easily. So a species' gain of Bader electrons overstates what the hole draws from the slab, most of all where its atom is bonded to the surface. A bond here is a distance within about 0.4 Å of the sum of two covalent radii.", "scale": "The calculation gives only differences, so each functional is made to match one measured line of each element, which no shift depends on: Hf 4f7/2 at 14.2 eV from the Fermi level in hafnium (as given by the X-Ray Data Booklet), with HSE06 made to match r²SCAN on HfCl4 gas instead; N 1s at 405.52 eV in NH3 gas (as given by Jana and Herbert, 2023); C 1s at 290.84 eV in CH4 gas (as given by Wang and Chong, 2025); O 1s at 539.9 eV in H2O gas (as given by Ozaki et al., 2016); Si 2p3/2 at 107.1 eV in SiH4 gas (our estimate from the 107.3 eV that Ozaki et al., 2016 give for Si 2p, which we take for the doublet's centre). ", "known_errors": "Our lab check was on bare and ended faces of Si, Ge, diamond and SiC, small organic molecules on Si and Ge, and bare III–V faces. r²SCAN missed 31 measured shifts between two lines of one element in one sample by 0.12 eV on average, or 25% of their mean size (HSE06 by 0.12 eV and PBEsol by 0.14 eV), and by 0.6 at most, and had the right sign in 24 of the 25 of 0.2 eV or more. It missed 6 distances between lines of unlike elements by 0.17 eV on average, or 0.06% (HSE06 by 0.16 eV and PBEsol by 0.24 eV), and by 0.3 at most. In a change of those from one species or surface to another it missed by 0.23 eV, or 25% of the changes' mean size. That met our own marks. It had no case like this one, with such a species on this sort of substrate, so these values' errors may be larger. A transition metal's own line in a compound is less sure: r²SCAN missed 6 measured shifts of Ti, Cr, Fe and Co between gases by 0.45 eV on average, or 18% (HSE06 by 0.30 eV). The scale of Hf is set in a metallic crystal, and carries over to other materials less well. On such scales r²SCAN's binding energies of gases were off from measurements by -0.1 to +0.1 eV for Sn, -1.2 to -0.3 eV for Ti, -1.1 to -0.3 eV for Cr, +0.3 to +0.4 eV for Fe and +0.2 to +0.9 eV for Co (at most 0.3%), and no other element was tested. A distance between such a line and another element's has that error too, and shifts between like compounds should be surer. On the molecules by which we chose the PAW files, r²SCAN's shifts differed on average from those of all-electron PySCF, whose whole core relaxes, by 0.04 eV for Hf (2%; 3 molecules; 0.25 eV in the final-state part alone), 0.04 eV for N (1%; 8 molecules; 0.02 eV in the final-state part alone), 0.05 eV for C (1%; 10 molecules; 0.03 eV in the final-state part alone), 0.03 eV for O (2%; 8 molecules; 0.05 eV in the final-state part alone) and 0.18 eV for Si (7%; 6 molecules; 0.11 eV in the final-state part alone). In tests on a few insulators and semiconductors, a line moved by 0.03 eV on average and 0.16 at most with the holes twice as far apart, at the same coverage (21 holes, in PBEsol); by 0.03 eV on average and 0.10 at most with a thicker slab (9 holes, in PBEsol); by 0.01 eV on average and 0.08 at most with a finer k-mesh (15 holes, in PBEsol); by 0.03 eV on average and 0.13 at most with a cutoff of 600 eV and exact projectors (9 holes, in r²SCAN). No shift of a surface species from a free molecule was checked against measurements, and such a one also has the error of the face's vacuum level. The lines are for this coverage, and include the field of the species in the other cells. In three PBEsol tests outside metals, a quarter of the coverage moved a line by 0.14 to 0.37 eV, or 14 to 27% of the species' change to the vacuum level. A line also depends on its structure: bonds 0.02 Å shorter moved one molecule's Hf 4f by 0.22 eV.", "substrate": {"about": "Its own lines are of a hole on one atom near the clean slab's middle, which is only 6 Å under its outermost atoms, moved by their initial-state shifts to the mean of that element's atoms there.", "binding_energy_eV": {"Si 2p3/2": {"r²SCAN": 103.57, "HSE06": 103.68, "PBEsol": 103.71}}, "standard_deviation_of_those_atoms'_levels_in_r²SCAN_eV": {"Si": 0.15}, "electronic_permittivity_in_the_slab's_middle_in_r²SCAN": 11.4, "change_of_the_vacuum_level_from_the_clean_face's_in_r²SCAN_eV": -0.32}, "lines": [{"line": "Hf 4f7/2", "atom": "Hf1", "which_is": "Hf in C12H33HfN4, bonded to 4 N, and to O of the surface", "atoms_like_it_with_itself": 1, "bond_lengths_ang": {"N": [2.01, 2.07, 2.12, 2.41], "surface O": [2.06]}, "height_over_the_clean_face's_outermost_heavy_atom_ang": 2.1, "doubt": "Its energy was slow to settle, probably as electrons drifted into a level that the hole pulls down. So every functional's value may include some or all of that transfer, and a measured line may be split, or lie higher. ", "binding_energy_eV": {"r²SCAN": 20.05, "HSE06": 20.05, "PBEsol": 19.72}, "shifts": [{"from": "free Hf(NEtMe)4's Hf bonded to 4 N", "eV": {"r²SCAN": -0.09, "HSE06": -0.08, "PBEsol": -0.14}, "initial-state_part_in_r²SCAN_eV": 0.92, "final-state_part_in_r²SCAN_eV": -1.01}], "in_r²SCAN": {"bader_charge_without_and_with_the_hole_e": [2.43, 2.44], "species'_gain_of_bader_electrons_with_the_hole": 0.24, "correction_for_the_hole's_images_already_included_eV": 1.83}}, {"line": "N 1s", "atom": "N2", "which_is": "N in C12H33HfN4, bonded to H, 2 C and Hf", "atoms_like_it_with_itself": 1, "bond_lengths_ang": {"H": [1.02], "C": [1.47, 1.48], "Hf": [2.41]}, "height_over_the_clean_face's_outermost_heavy_atom_ang": 1.9, "binding_energy_eV": {"r²SCAN": 404.4, "HSE06": 404.46, "PBEsol": 404.43}, "shifts": [{"from": "free Hf(NEtMe)4's N bonded to 2 C and Hf", "eV": {"r²SCAN": 1.65, "HSE06": 1.65, "PBEsol": 1.5}, "initial-state_part_in_r²SCAN_eV": 2.08, "final-state_part_in_r²SCAN_eV": -0.43}], "in_r²SCAN": {"bader_charge_without_and_with_the_hole_e": [-1.21, -1.22], "species'_gain_of_bader_electrons_with_the_hole": 0.09, "correction_for_the_hole's_images_already_included_eV": 1.79}}, {"line": "C 1s", "atom": "C3", "which_is": "C in C12H33HfN4, bonded to 3 H and N", "atoms_like_it_with_itself": 4, "bond_lengths_ang": {"H": [1.09, 1.1, 1.1], "N": [1.45]}, "height_over_the_clean_face's_outermost_heavy_atom_ang": 0.8, "binding_energy_eV": {"r²SCAN": 289.47, "HSE06": 289.5, "PBEsol": 289.42}, "shifts": [{"from": "free Hf(NEtMe)4's C bonded to 3 H and N (the mean of 4 such atoms, at 290.79 eV in r²SCAN, which lie from 290.73 to 290.92)", "eV": {"r²SCAN": -1.31, "HSE06": -1.31, "PBEsol": -1.34}, "initial-state_part_in_r²SCAN_eV": 0.1, "final-state_part_in_r²SCAN_eV": -1.41}], "in_r²SCAN": {"bader_charge_without_and_with_the_hole_e": [0.32, -0.8], "species'_gain_of_bader_electrons_with_the_hole": 0.1, "range_of_the_like_atoms'_initial-state_shifts_from_this_one_eV": [-0.07, 0.58], "correction_for_the_hole's_images_already_included_eV": 1.69}}, {"line": "N 1s", "atom": "N4", "which_is": "N in C12H33HfN4, bonded to 2 C and Hf", "atoms_like_it_with_itself": 3, "bond_lengths_ang": {"C": [1.46, 1.46], "Hf": [2.12]}, "hydrogen_bonds": ["accepted from O, 1.74 Å from the H"], "height_over_the_clean_face's_outermost_heavy_atom_ang": 2.1, "binding_energy_eV": {"r²SCAN": 402.04, "HSE06": 402.08, "PBEsol": 402.22}, "shifts": [{"from": "free Hf(NEtMe)4's N bonded to 2 C and Hf", "eV": {"r²SCAN": -0.71, "HSE06": -0.73, "PBEsol": -0.72}, "initial-state_part_in_r²SCAN_eV": 0.35, "final-state_part_in_r²SCAN_eV": -1.06}], "in_r²SCAN": {"bader_charge_without_and_with_the_hole_e": [-1.26, -1.2], "species'_gain_of_bader_electrons_with_the_hole": 0.16, "range_of_the_like_atoms'_initial-state_shifts_from_this_one_eV": [-0.16, 0.21], "correction_for_the_hole's_images_already_included_eV": 1.82}}, {"line": "C 1s", "atom": "C5", "which_is": "C in C12H33HfN4, bonded to 2 H, N and C", "atoms_like_it_with_itself": 3, "bond_lengths_ang": {"H": [1.09, 1.11], "N": [1.45], "C": [1.53]}, "height_over_the_clean_face's_outermost_heavy_atom_ang": 4.9, "binding_energy_eV": {"r²SCAN": 290.27, "HSE06": 290.3, "PBEsol": 290.27}, "shifts": [{"from": "free Hf(NEtMe)4's C bonded to 2 H, N and C", "eV": {"r²SCAN": -0.55, "HSE06": -0.56, "PBEsol": -0.56}, "initial-state_part_in_r²SCAN_eV": 0.32, "final-state_part_in_r²SCAN_eV": -0.87}], "in_r²SCAN": {"bader_charge_without_and_with_the_hole_e": [0.42, -0.7], "species'_gain_of_bader_electrons_with_the_hole": 0.11, "range_of_the_like_atoms'_initial-state_shifts_from_this_one_eV": [-0.15, 0.06], "correction_for_the_hole's_images_already_included_eV": 2.07}}, {"line": "C 1s", "atom": "C6", "which_is": "C in C12H33HfN4, bonded to 2 H, N and C", "atoms_like_it_with_itself": 1, "bond_lengths_ang": {"H": [1.09, 1.09], "N": [1.48], "C": [1.51]}, "height_over_the_clean_face's_outermost_heavy_atom_ang": 2.6, "binding_energy_eV": {"r²SCAN": 290.63, "HSE06": 290.67, "PBEsol": 290.59}, "shifts": [{"from": "free Hf(NEtMe)4's C bonded to 2 H, N and C", "eV": {"r²SCAN": -0.19, "HSE06": -0.18, "PBEsol": -0.25}, "initial-state_part_in_r²SCAN_eV": 0.76, "final-state_part_in_r²SCAN_eV": -0.95}], "in_r²SCAN": {"bader_charge_without_and_with_the_hole_e": [0.32, -0.78], "species'_gain_of_bader_electrons_with_the_hole": 0.08, "correction_for_the_hole's_images_already_included_eV": 1.84}}, {"line": "C 1s", "atom": "C7", "which_is": "C in C12H33HfN4, bonded to 3 H and C", "atoms_like_it_with_itself": 3, "bond_lengths_ang": {"H": [1.09, 1.09, 1.09], "C": [1.53]}, "height_over_the_clean_face's_outermost_heavy_atom_ang": 6.1, "binding_energy_eV": {"r²SCAN": 289.62, "HSE06": 289.63, "PBEsol": 289.62}, "shifts": [{"from": "free Hf(NEtMe)4's C bonded to 3 H and C", "eV": {"r²SCAN": -0.49, "HSE06": -0.49, "PBEsol": -0.48}, "initial-state_part_in_r²SCAN_eV": 0.29, "final-state_part_in_r²SCAN_eV": -0.78}], "in_r²SCAN": {"bader_charge_without_and_with_the_hole_e": [0.04, -1.09], "species'_gain_of_bader_electrons_with_the_hole": 0.1, "range_of_the_like_atoms'_initial-state_shifts_from_this_one_eV": [-0.15, 0.06], "correction_for_the_hole's_images_already_included_eV": 2.17}}, {"line": "C 1s", "atom": "C8", "which_is": "C in C12H33HfN4, bonded to 3 H and C", "atoms_like_it_with_itself": 1, "bond_lengths_ang": {"H": [1.09, 1.09, 1.1], "C": [1.51]}, "height_over_the_clean_face's_outermost_heavy_atom_ang": 2.2, "binding_energy_eV": {"r²SCAN": 289.74, "HSE06": 289.76, "PBEsol": 289.66}, "shifts": [{"from": "free Hf(NEtMe)4's C bonded to 3 H and C", "eV": {"r²SCAN": -0.36, "HSE06": -0.36, "PBEsol": -0.44}, "initial-state_part_in_r²SCAN_eV": 0.78, "final-state_part_in_r²SCAN_eV": -1.14}], "in_r²SCAN": {"bader_charge_without_and_with_the_hole_e": [-0.03, -1.13], "species'_gain_of_bader_electrons_with_the_hole": 0.08, "correction_for_the_hole's_images_already_included_eV": 1.81}}, {"line": "O 1s", "atom": "O9", "which_is": "surface O bonded to Si, and to Hf of the species", "atoms_like_it_with_itself": 1, "bond_lengths_ang": {"Si": [1.62], "species Hf": [2.06]}, "height_over_the_clean_face's_outermost_heavy_atom_ang": 0.2, "binding_energy_eV": {"r²SCAN": 534.66, "HSE06": 534.61, "PBEsol": 534.75}, "in_r²SCAN": {"bader_charge_without_and_with_the_hole_e": [-1.51, -0.9], "correction_for_the_hole's_images_already_included_eV": 1.61}}], "agreement_of_the_functionals": {"shifts_whose_sign_they_agree_on": 7, "shifts_whose_sign_they_disagree_on": 0, "other_shifts_within_0.1_eV_of_zero_in_one_or_more": 1, "their_mean_span": "0.05 eV, or 8% of the shifts' mean size"}, "clean_face's_top_atoms'_binding_energies_in_r²SCAN_eV": ["O bonded to H and Si, 0.0 Å deep: 536.60"], "structure": {"about": "In Å, with z along the outward normal. The atoms with lines are numbered, and the rest of the species and the slab's nearest atoms follow.", "cell_ang": [[15.375, 0.0, 0.0], [0.0, 15.375, 0.0], [0.0, 0.0, 28.0]], "atoms": ["Hf1 0.00 0.00 0.00", "N2 2.39 0.25 -0.18", "C3 -1.54 2.12 -1.28", "N4 -1.68 -1.30 0.01", "C5 0.22 -1.54 2.77", "C6 3.12 -0.83 0.53", "C7 -0.62 -1.42 4.04", "C8 2.62 -2.19 0.08", "O9 0.43 -0.57 -1.93", "H 2.50 0.05 -1.18", "C -0.37 4.13 0.81", "C -1.11 2.81 0.99", "N -0.82 1.83 -0.05", "H 0.71 3.98 0.84", "H -0.61 4.60 -0.15", "H -0.65 4.84 1.59", "H -2.19 2.99 1.01", "H -0.85 2.38 1.96", "H -1.26 1.43 -2.08", "H -2.62 2.03 -1.13", "H -1.33 3.13 -1.64", "N 0.37 -0.31 2.01", "C 1.03 0.72 2.78", "H -1.60 -0.99 3.81", "H -0.14 -0.79 4.79", "H -0.77 -2.40 4.49", "H 1.22 -1.93 3.05", "H -0.23 -2.29 2.12", "H 0.43 1.07 3.63", "H 1.23 1.60 2.16", "H 2.00 0.39 3.20", "C -3.22 0.08 1.42", "C -2.78 -1.31 0.97", "C -1.41 -2.68 -0.39", "H -3.50 0.69 0.56", "H -2.42 0.59 1.96", "H -4.08 -0.01 2.08", "H -2.50 -1.91 1.85", "H -3.64 -1.83 0.52", "H -0.61 -2.72 -1.13", "H -2.30 -3.15 -0.82", "H -1.11 -3.31 0.47", "C 3.03 1.56 0.04", "H 3.19 -2.98 0.58", "H 2.74 -2.32 -1.00", "H 1.57 -2.35 0.33", "H 4.19 -0.74 0.32", "H 2.96 -0.69 1.60", "H 4.06 1.56 -0.34", "H 3.05 1.79 1.10", "H 2.46 2.34 -0.48", "Si 0.52 -1.08 -3.47", "H -2.67 -0.78 -1.32", "H -3.38 -4.14 -2.29", "H 0.68 3.73 -2.23", "H 0.61 -4.14 -2.26", "H -3.44 3.81 -2.23", "O 4.60 -0.39 -2.12", "H 5.53 -0.29 -1.85", "H 4.43 -3.99 -2.23", "O -3.41 -0.56 -1.99", "Si 0.57 -3.51 -3.62", "H 4.39 3.70 -2.23", "Si 0.58 4.23 -3.63", "Si -3.31 -3.52 -3.65", "Si -3.32 4.26 -3.65", "Si -1.37 3.59 -4.80", "Si -1.37 -0.47 -4.77", "Si 4.41 -3.47 -3.64", "Si 4.45 -1.05 -3.65", "Si 2.45 -0.44 -4.74", "O 0.45 7.28 -2.08", "Si -3.30 -1.10 -3.53"]}, "run_times": ["the ground state of a slab in VASP, in PBEsol and then r²SCAN, with its answer to a field (217 atoms): 1,725 s on 32 vCPUs (AMD EPYC).", "the ground state of a slab in VASP, in PBEsol and then r²SCAN and then HSE06 (217 atoms): 4,196 s on 32 vCPUs (AMD EPYC).", "a core hole of a slab in VASP, in PBEsol and then r²SCAN, 9 runs (217 atoms): 705 to 1,275 s each on 32 vCPUs (AMD EPYC, Intel Xeon).", "a core hole of a slab in VASP, in PBEsol and then r²SCAN and then HSE06, 9 runs (217 atoms): 2,233 to 3,824 s each on 32 vCPUs (AMD EPYC, Intel Xeon)."]}